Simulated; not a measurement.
{"material": "amorphous Ge₄₄S₅₆", "family": "infrared chalcogenide glasses", "design": {"base": "S", "second": "Ge", "second_percent": 44, "third": null, "third_percent": 0, "fourth": null, "fourth_percent": 0}, "nominal_atomic_percent": {"Ge": 44.0, "S": 56.0}, "method": "One cell of this glass, which learned potentials quenched from the melt and DFT then relaxed. One cell's values scatter about the glass's. The melts were cooled under a load, which was chosen to bring six trial glasses near their measured densities. So fast a quench leaves more disorder than a real glass has, and the composition may really crystallise or unmix. VASP then calculated the cells in r²SCAN+rVV10 at one k-point, without spin. A cell counts as relaxed if no force is over 0.15 eV/Å. A learned potential proposes how the ions follow a strain or a field, and directions in which it slides are pinned. That can leave one cell's modulus a fifth too high. The moduli are Voigt's averages, an upper bound. Neighbours are counted within 0.4 Å of the sum of their covalent radii but not across four-membered rings, and their means are over the atoms. The mean bond length averages each kind of bond's median. The formation energy is from the elements' crystals and molecules, whose runs had their own cutoff and k-meshes, with no correction. The electrons' responses are plain r²SCAN's. The spectrum is of independent electrons on a finer mesh, with the empty bands raised by HSE06's shift. Tauc's line is fitted where α is 100,000 to 400,000 per cm. The index is at 1550 nm, from that spectrum alone. The index leaves out the defects' absorption, below the Tauc gap or under 0.25 eV in r²SCAN. A nearly gapless cell's index can be a fifth from the others'.", "check_against_measurements": {"summary": "Against measurements on chalcogenide films and glasses, this method's mean error, and its root-mean-square error in a change, were: density 3% low and 4% (32 cases, and 1 with no value); Young's modulus 14% low and 20% (32 cases); index 7% high and 11% (18 cases); dielectric constant κ 4% high and 24% (8 cases, and 2 with no value); Tauc gap 22% low and 29% (27 cases). Over amorphous materials of all sorts, they were 1% high and 2% for 50 bond lengths, and 1% high and 13% for 53 coordination numbers. Between like materials the Tauc gap did no better than predicting no change. There were too few cases to judge dielectric constant κ. No formation energy or thermal conductivity was compared.", "properties": {"density": {"bar": "met", "least_change_taken_as_resolved": "10%"}, "Young's modulus": {"bar": "missed, with an error in a change of 20%, against a bar of 13% and 44% for predicting no change", "least_change_taken_as_resolved": "22%"}, "refractive index": {"bar": "missed, with an error in a change of 11%, against a bar of 3.5% and 22% for predicting no change", "least_change_taken_as_resolved": "13%"}, "mean bond length": {"bar": "missed, with an error in a change of 2.7% among films, against a bar of 2% and 22% for predicting no change", "least_change_taken_as_resolved": "4%"}, "mean coordination number": {"bar": "missed, with an error in a change of 13% (15% among films), against a bar of 10% and 69% for predicting no change", "least_change_taken_as_resolved": "17%"}}, "failed": {"Tauc gap, between like materials": "an error in a change of 29%, against a bar of 9% and 24% for predicting no change"}}, "atoms_in_the_cell": {"Ge": 44, "S": 56}, "density_g_per_cm3": 3.241, "youngs_modulus_gpa": 27.93, "mean_coordination": 2.82, "mean_bond_length_angstrom": 2.29, "formation_energy_ev_per_atom": -0.213, "bulk_modulus_gpa": 18.642, "shear_modulus_gpa": 11.17, "failures": [], "structure_from_the_learned_potential": {"cubic_cell_side_angstrom": 13.629, "positions_angstrom": {"Ge": [[0.848, 0.32, 11.392], [13.608, 9.569, 7.878], [9.844, 13.553, 8.313], [2.804, 12.663, 12.228], [6.566, 7.635, 10.811], [9.627, 6.296, 10.848], [7.927, 3.993, 13.187], [10.4, 1.09, 6.04], [8.288, 5.885, 2.643], [13.255, 4.844, 11.674], [2.517, 2.834, 9.689], [1.617, 9.115, 3.627], [13.414, 4.682, 9.202], [4.686, 2.896, 6.85], [11.764, 8.045, 0.277], [9.029, 13.365, 11.306], [7.604, 9.058, 3.616], [11.733, 3.11, 8.207], [7.116, 1.321, 4.984], [0.741, 6.354, 1.545], [5.404, 5.358, 11.163], [3.721, 2.155, 4.621], [4.705, 9.996, 4.924], [13.381, 11.103, 12.505], [6.474, 5.649, 5.535], [8.624, 8.21, 7.738], [3.403, 3.399, 1.598], [2.068, 5.271, 12.326], [1.737, 12.543, 2.182], [10.594, 11.158, 9.052], [1.845, 11.63, 6.104], [9.941, 10.58, 1.174], [9.239, 12.377, 3.925], [5.882, 11.042, 11.748], [8.696, 4.522, 5.686], [13.182, 12.29, 1.022], [0.904, 2.858, 1.505], [7.211, 7.987, 5.775], [12.748, 6.864, 8.438], [1.79, 0.613, 4.092], [3.314, 9.016, 13.522], [13.453, 1.67, 13.211], [9.59, 1.448, 1.45], [10.333, 6.651, 8.491]], "S": [[13.037, 4.618, 1.538], [8.691, 4.277, 11.09], [5.259, 10.236, 0.062], [7.851, 0.096, 9.358], [9.788, 5.975, 4.343], [3.186, 13.441, 0.706], [12.054, 3.054, 12.163], [7.711, 12.854, 5.477], [11.043, 1.492, 9.512], [0.288, 7.333, 3.466], [1.846, 4.523, 8.418], [2.819, 5.635, 0.911], [1.949, 10.622, 8.051], [13.042, 12.378, 10.733], [5.577, 9.569, 10.14], [2.436, 10.326, 1.929], [9.743, 4.516, 7.794], [3.076, 4.092, 3.811], [7.993, 11.555, 12.226], [6.811, 2.219, 6.955], [11.166, 13.333, 4.445], [13.257, 8.544, 9.829], [0.074, 7.685, 6.627], [2.028, 10.49, 12.014], [11.928, 10.784, 7.172], [7.104, 6.875, 8.736], [2.765, 3.126, 11.911], [0.065, 1.744, 3.281], [9.033, 2.526, 4.458], [9.573, 10.152, 3.918], [4.464, 2.137, 8.945], [6.002, 5.008, 13.469], [3.345, 6.697, 11.295], [12.172, 2.505, 6.133], [5.972, 10.478, 3.175], [0.412, 10.624, 4.705], [4.707, 5.146, 6.766], [11.631, 6.43, 12.007], [8.579, 10.349, 8.183], [0.999, 0.043, 6.112], [4.699, 12.866, 11.106], [5.696, 9.3, 6.743], [8.675, 12.806, 1.815], [0.435, 7.837, 13.562], [5.541, 1.399, 3.454], [7.983, 1.731, 13.377], [0.986, 1.272, 9.392], [12.014, 10.883, 2.213], [7.985, 7.899, 1.751], [11.541, 9.861, 12.422], [9.396, 4.685, 1.128], [3.867, 12.017, 5.285], [11.778, 0.283, 0.283], [6.312, 5.085, 3.348], [3.334, 8.257, 4.678], [8.633, 8.04, 11.766]]}}, "structure_relaxed_by_dft": {"cubic_cell_side_angstrom": 13.674, "positions_angstrom": {"Ge": [[0.96, 0.352, 11.449], [13.664, 9.622, 8.011], [9.761, 0.163, 8.019], [2.878, 12.662, 12.287], [6.602, 7.716, 10.85], [9.643, 6.275, 11.117], [7.694, 4.15, 13.371], [10.243, 1.412, 5.703], [8.38, 5.815, 2.811], [13.168, 4.799, 11.671], [2.639, 2.9, 9.675], [1.662, 9.113, 3.7], [13.474, 4.647, 9.192], [4.748, 2.909, 6.767], [11.8, 8.481, 0.49], [9.281, 13.212, 11.092], [7.64, 9.01, 3.694], [11.74, 3.24, 8.059], [7.045, 1.175, 4.661], [0.676, 6.387, 1.546], [5.312, 5.547, 11.267], [3.672, 2.149, 4.603], [4.754, 9.993, 5.009], [13.492, 11.128, 12.463], [6.826, 5.47, 5.745], [8.788, 8.238, 7.843], [3.43, 3.457, 1.569], [1.983, 5.326, 12.288], [1.78, 12.494, 2.213], [10.538, 11.572, 8.915], [1.836, 11.662, 6.12], [9.778, 10.613, 1.247], [9.284, 12.438, 3.896], [5.952, 11.07, 11.773], [9.008, 4.172, 5.789], [13.32, 12.184, 0.99], [0.923, 2.894, 1.512], [7.343, 7.922, 5.872], [12.821, 6.893, 8.601], [1.753, 0.599, 4.097], [3.317, 8.947, 13.523], [13.542, 1.627, 13.295], [9.283, 1.599, 1.211], [10.409, 6.715, 8.814]], "S": [[13.048, 4.616, 1.507], [8.603, 4.27, 11.302], [5.349, 10.082, 13.641], [7.924, 0.204, 9.356], [9.873, 5.949, 4.456], [3.243, 13.393, 0.737], [12.077, 2.941, 12.223], [7.635, 12.788, 5.342], [11.153, 1.508, 9.286], [0.365, 7.289, 3.531], [1.927, 4.612, 8.466], [2.731, 5.663, 0.837], [1.984, 10.64, 8.063], [13.182, 12.475, 10.731], [5.645, 9.659, 10.115], [2.568, 10.314, 2.038], [9.845, 4.628, 8.031], [3.098, 4.126, 3.793], [8.039, 11.657, 12.271], [6.829, 2.1, 6.668], [11.192, 13.306, 4.556], [13.534, 8.537, 9.949], [13.52, 7.799, 6.693], [2.108, 10.505, 11.99], [12.052, 10.984, 7.318], [7.201, 6.907, 8.817], [2.924, 3.269, 11.895], [0.042, 1.753, 3.257], [8.817, 2.139, 3.675], [9.622, 10.188, 3.799], [4.529, 2.092, 8.854], [5.91, 5.417, 13.584], [3.247, 6.884, 11.346], [12.142, 2.709, 5.935], [5.948, 10.344, 3.171], [0.401, 10.629, 4.734], [4.833, 5.135, 6.781], [11.644, 6.375, 12.231], [8.702, 10.246, 8.775], [0.92, 0.009, 6.105], [4.766, 12.918, 11.178], [5.866, 9.375, 6.785], [8.697, 12.784, 1.765], [0.38, 7.972, 0.035], [5.303, 1.201, 3.321], [7.257, 1.997, 0.11], [1.046, 1.373, 9.469], [12.114, 10.658, 2.05], [8.068, 7.825, 1.863], [11.651, 9.917, 12.33], [9.361, 4.701, 1.126], [3.878, 12.029, 5.329], [11.98, 0.197, 0.446], [6.391, 5.098, 3.508], [3.316, 8.288, 4.892], [8.606, 8.043, 11.982]]}}, "run_times": ["melt and quench on a learned NEP in LAMMPS, and an anneal on PET-MAD-S 1.6, 6 runs (100 atoms): 824 to 1,385 s each on 4 vCPUs (AMD EPYC, Intel Xeon).", "r²SCAN+rVV10 relaxation in VASP, 6 runs (100 atoms): 644 to 1,295 s each on 16 vCPUs (AMD EPYC).", "r²SCAN response to a field in VASP, 4 runs (100 atoms): 973 to 3,380 s each on 16 vCPUs (AMD EPYC, Intel Xeon).", "r²SCAN+rVV10 force constants in VASP, 4 runs (100 atoms): 500 to 711 s each on 16 vCPUs (AMD EPYC, Intel Xeon).", "r²SCAN+rVV10 elastic constants in VASP, 6 runs (100 atoms): 624 to 1,193 s each on 16 vCPUs (AMD EPYC, Intel Xeon).", "HSE06 levels in VASP, 4 runs (100 atoms): 107 to 169 s each on 16 vCPUs (AMD EPYC, Intel Xeon).", "r²SCAN optical spectrum in VASP, 4 runs (100 atoms): 321 to 761 s each on 16 vCPUs (AMD EPYC, Intel Xeon)."]}